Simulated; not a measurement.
{"fragment": "CH", "formula": "CH", "face": "β-Mo₂N(001)", "about": "Part of a network of reactions for the thermal atomic layer deposition of Mo2N on itself. The slab was cut from the crystal at rev-vdW-DF2's lattice (a = 4.244, c = 7.987 Å), and is 10.3 Å thick, with its lowest 67% of atoms held and Mo and N outermost. In rev-vdW-DF2 it had the lowest surface energy of 12 endings with the film's own formula, of 8 low-index faces that aren't polar, each in its smallest cell. In rev-vdW-DF2's tests of this slab with Cl, CO and an adatom, a finer k-mesh than the energies' moved an energy of adsorption by up to 0.03 eV (1.3%), a wider cell (where the site was the same) by 0.01 eV (0.4%), and more held layers by 0.01 eV (0.6%), where the percentages are of those energies' mean size. In rev-vdW-DF2 3.5% of the bulk crystal's phonon modes are imaginary, down to 125i cm⁻¹, so it may distort, though this slab didn't. By that functional's static energies this ending would take up more N wherever the film is stable, so a lone fragment here binds to a face that would probably be partly covered. Vibrations are taken on a rigid slab, so by the reduced mass the stretch of a bond to one of its N, other than H's, can be a quarter or more too low. The film is taken to be this form of the crystal, though it may grow in another, or be amorphous.", "method": "Plane-wave PAW DFT. rev-vdW-DF2 made the structures and vibrations, from starts that learned potentials proposed, and r²SCAN+rVV10, optB88-vdW and RPBE are single points on those structures. optB88-vdW is close kin to rev-vdW-DF2, so their agreement shows little, and RPBE has no dispersion, so it binds large fragments too weakly. A star marks what is adsorbed. Each fragment is alone in its cell on a clean face, where a film that grows is crowded and rough. Energies are electronic, with no zero-point energy unless they say so. The slab is Mo72N36, with its lowest 72 atoms held, in a cell of 1.08 nm² by 25 Å, with a dipole correction. Its k-mesh is 2×2 shifted for structures and 3×3 shifted for energies, which are extrapolated from a Gaussian smearing of 0.2 eV. Each energy had a search for lower electronic states. rev-vdW-DF2's also tested for a magnet, and the other methods have spin only where it found one. Free molecules and solids were relaxed in rev-vdW-DF2 too, in cells and meshes of their own, and each method has one cutoff for them and the slab. Atoms count as bonded within 1.22 times the sum of their covalent radii plus 0.1 Å, and hollows of different stacking aren't told apart. Wavenumbers are with the slab held still, so by the reduced mass the stretch of a bond to one of its atoms is too low, by up to about half where that atom is much the lighter.", "search": "The learned potential PET-MAD relaxed 32 starts, which were made by docking it at random sites. It then tried 16 changes to the lowest. Another learned potential relaxed 48 more starts. DFT relaxed 2 of the proposed structures.", "known_errors": ["Against 9 binding energies of H, O and small molecules on Ru, Rh and Ir, derived from measurements, the mean absolute error was 0.33 eV (29% of the mean size) in rev-vdW-DF2, 0.49 (43%) in r²SCAN+rVV10, 0.33 (29%) in optB88-vdW and 0.29 (25%) in RPBE. In rev-vdW-DF2, all of them were too strong. RPBE's error is mostly that of NH₃ and two alkanes, which it binds too weakly or not at all. In rev-vdW-DF2, 7 differences between them of over 0.2 eV (0.61 on average) were 25% off, and 100% had the right sign. So rev-vdW-DF2 missed our pass mark (0.2 eV and 25%, with differences under 50% off and 85% right in sign). Trends between faces are barely tested. No measured case had a halogen, a precursor or a large ligand, or was on Mo or a compound.", "A random 75 early fragments were searched again, about three times as hard and from another seed. In rev-vdW-DF2 that found a state over 0.1 eV lower (3% of a mean formation energy) in 6 of them, by at most 0.8 eV. The larger ones among them had had about 50 to 65 starts on PET-MAD, where later ones have 112."], "formation_energy_eV": {"reaction": "CH4(g) → CH* + 1.5 H2(g)", "rev-vdW-DF2": 0.33, "r²SCAN+rVV10": 0.44, "optB88-vdW": 0.38, "RPBE": 0.78, "range": "0.45 eV, 93% of their mean size (0.11 eV without RPBE)", "signs": "agree"}, "in_rev-vdW-DF2": {"bonded": "C to 4 Mo", "bonds_to_the_slab_Å": {"C1–Mo(s)": [2.21, 2.21, 2.23, 2.23]}, "own_bonds_Å": {"C1–H2": 1.12}, "bader_charge_e": -1.0, "bader_charges_e": {"C1": -1.02, "H2": 0.02}, "work_function_eV": {"clean": 4.15, "with_it": 4.1}, "d_band_centre_of_the_bonded_atoms_when_clean_eV": -0.3, "largest_move_of_a_slab_atom_Å": 0.16, "wavenumbers_cm-1": "377 438 447 596 660 2814", "poses_and_their_eV_above_it_on_the_structures_mesh": [["C to 4 Mo", 0.0], ["C to 2 Mo and 1 N", 1.62]], "structure_Å": "C1 0.00 0.00 0.75; H2 0.00 0.00 1.87; Mo(s) -1.41 -1.40 -0.26; Mo(s) 1.41 1.40 -0.26; Mo(s) -1.39 1.40 -0.24; Mo(s) 1.39 -1.40 -0.24"}, "run_times": ["a search for a fragment's poses with the learned potential PET-MAD (110 atoms): 141 s on 16 vCPUs (AMD EPYC).", "relaxations with a learned potential, and not DFT (110 atoms): 5 s on one shared H100.", "rev-vdW-DF2 relaxation of a slab, 3 runs (108 to 110 atoms): 56 to 353 s each on 16 vCPUs (AMD EPYC, Intel Xeon).", "rev-vdW-DF2 single point on a slab, with a search for lower electronic states, 3 runs (108 to 110 atoms): 35 to 600 s each on 16 vCPUs (AMD EPYC, Intel Xeon).", "r²SCAN+rVV10 single point on a slab, with a search for lower electronic states, 2 runs (108 to 110 atoms): 176 to 332 s each on 16 vCPUs (AMD EPYC, Intel Xeon).", "optB88-vdW single point on a slab, with a search for lower electronic states, 2 runs (108 to 110 atoms): 97 to 247 s each on 16 vCPUs (AMD EPYC, Intel Xeon).", "RPBE single point on a slab, with a search for lower electronic states, 2 runs (108 to 110 atoms): 52 to 180 s each on 16 vCPUs (AMD EPYC, Intel Xeon).", "rev-vdW-DF2 force constants of an adsorbate by finite differences in the DFT code (110 atoms): 645 s on 16 vCPUs (Intel Xeon)."]}